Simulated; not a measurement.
{"formula": "Zr2V3Ge4", "space_group": "P2_1/c", "property": "magnetic ground state among collinear orders", "method": {"name": "r²SCAN", "program": "dft", "known_error": "On metals of V to Ni other than oxides and halides in our tests, it told rightly whether a magnet has a net moment or is an antiferromagnet in 82 of 96, made strong magnets' net moments 14% too large on average, and gave moments to 13 of 22 that have no magnetic order. Its competing phases and elements may have used any of our builds. Put on one zero, their energies agreed within 0.13 meV per atom in nine of ten, but about one magnetic run in fifty ended in another state."}, "notes": ["The moments are spins alone, and a site's is that within a sphere whose radius is about 0.4 of its atom's shortest bond.", "A label such as V1 counts that element's sites, in the structure's order.", "The polarisation is averaged over about 0.1 eV.", "Moments that are too large can reverse the polarisation's sign, as they do in iron.", "In our tests r²SCAN made most magnetic metals' net moments too large, a few by over half. A weak moment can be several times too large, and even a large one may not be real."], "caution": "Some of these results are doubtful; see the notes after them.", "structure": {"cell": {"a": 6.753, "b": 6.754, "c": 6.658, "beta": 109.81}, "sites": [["Zr", "4e", 0.3116, 0.1721, 0.4457], ["V", "2a", 0, 0, 0], ["V", "4e", 0.2486, 0.6651, 0.2542], ["Ge", "4e", 0.0005, 0.6335, 0.8645], ["Ge", "4e", 0.4157, 0.5443, 0.6486]], "relaxed_in": "r²SCAN", "starting_structure": "a calculated one from the Alexandria database"}, "values": {"magnetic_order": "ferrimagnetic", "kind_of_order_is_decided_in_this_method": false, "net_moment_μB_per_formula_unit": 0.51, "magnetisation_T": 0.042, "site_moments_μB": {"V1": -0.65, "V2": 0.57}, "spin_polarisation_at_fermi_level_percent": 16, "list_of_orders": [{"order": "the ground state's order (spins opposed in all of the V1–V2 pairs at 2.93 Å)", "energy_meV_per_magnetic_atom": -2.5}, {"order": "no moments", "energy_meV_per_magnetic_atom": 0}]}, "ground_state": {"method": "r²SCAN", "program": "dft", "energy_above_hull_meV_per_atom": 0}, "notes_on_the_results": {"notes": ["By their coarse meshes of k-points, the list's energies can be several meV off.", "The magnetic order is undecided, since the lowest states are too close to rank with confidence. One of them has no moments, and the values are for another. Spins are opposed in all of the V1–V2 pairs at 2.93 Å and in all at 2.98 Å. DFT often gives a metal weak moments that the real one lacks, so this one's may not be real.", "This is the lowest state found from three collinear starts. The list's distances and energies, per V, are from rougher runs with fewer k-points, on the structure relaxed from parallel spins. With the two compared states relaxed and with the full k-points, this state lies 1.4 meV per V below the state without moments."]}}